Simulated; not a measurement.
{"property": "XPS core-level shifts at a defect", "host": "zinc-blende GaP", "formula": "GaP", "space_group": "F-43m", "defect": "an interstitial H", "symbol": "H_i(-1)", "charge": -1, "series": ["Core-level shifts of the host's atoms around an interstitial guest in zinc-blende GaP"], "method": "Every value is calculated by DFT, and not measured, in the plane-wave PAW program VASP 6.6.1. The cell has 216 sites, on a lattice from r²SCAN in our DFT code, with one mean-value k-point, a cutoff of 410 eV, a finer grid for the density than usual and the PAW files Ga_GW, H and P_GW. The Ga that gets a hole has Ga_d_GW instead, whose d shell is in the valence, both with the hole and without, but not in the relaxation or the table of atoms. The start is the lowest state of this charge in an earlier search of many sites, shapes and spins, in r²SCAN and HSE06. Its relaxation is in the meta-GGA r²SCAN, as a closed shell. That state's bonds, charges and core levels are used to choose at most three atoms, within 5.5 Å of the defect. On that structure, r²SCAN, the screened hybrid HSE06 and the GGA PBEsol give each one's binding energy as the difference of two total energies (ΔSCF), without and with a whole core hole. Its electron leaves the cell, the valence electrons relax, and the atoms and the other core electrons are held. The hole has no spin, and there is no spin–orbit coupling. Such an energy holds a constant of the PAW file, so only its shift is given, from a reference in the same supercell. Our own code aligns each cell with the perfect one by its far atoms' core levels, and takes out the potential of a charged defect's images, as Kumagai and Oba's point charges (Phys. Rev. B 89, 195205) in the crystal's calculated static permittivity. Bader charges are from critic2, with the smooth valence density summed in the whole density's basins, so they can differ from all-electron ones. The warm-ups start from neutral atoms' density, which in a charged cell draws a harmless warning from VASP's mixer (BRMIX).", "definitions": "A positive shift is to a higher binding energy. It's that between two peaks of one sample, with one Fermi level, in the limit of few defects. A defect that moves the Fermi level also moves all the peaks together, which isn't counted. A charged defect's own potential is counted, with no screening by free carriers or by a nearby defect of the other sign. The initial-state part is from the Kohn–Sham core level in the ground state, and the screening part is the rest, which is negative where the electrons screen the hole better than at the reference. The final state is the one that an SCF with a closed shell reached, and there are no satellites, widths or intensities. Few atoms lie beside a dilute defect, so a shift doesn't show that its peak could be seen. A small v is a vacancy.", "lab_check": "This method missed its lab check, whose mark was a mean miss of 25%. On 36 shifts of a host's atom with one or two known bonds changed, r²SCAN's mean miss was 0.63 eV, or 56% of the measured shifts' mean size (59% in HSE06 and 52% in PBEsol). Of the 34 that were measured at 0.3 eV or more, it gave 33 the right sign and 1 almost no shift, but it gave the smaller shift of Si–H in silicon the wrong sign. All are lines of O, C, Si, Ge or As, so no metal's line was checked, and none was measured at a lone defect in a bulk crystal. They are of the same bond at a surface, at an interface or in a film, where its strain, screening and charge differ. Our shift was too large in 13 of the 14 where our defect was charged (mostly O–H), and too small in 15 of the 22 where it was neutral. On 6 shifts between two forms of a guest, mostly in heavily doped or implanted samples, r²SCAN's mean miss was 2.55 eV (89%), with every sign right. Most of that miss is from two shifts in SiO₂ between forms of opposite charge, which it made about 2.5 times too large.", "known_error": "In our tests in r²SCAN, a cell about twice as large moved 35 shifts at 16 charged defects by a mean 0.02 eV (1.5% of their mean size) and at most 0.08, and 12 shifts at 6 neutral ones by a mean 0.04 eV (6%) and at most 0.15, at a deep defect in silicon. A cutoff of 600 eV with harder PAW files for the light elements moved 20 shifts by a mean 0.01 eV (0.7%). Like atoms' core levels in the perfect cells differ by up to 0.04 eV, and mostly by under 0.01, so a shift of under 0.1 eV means little. Searching 61 defects again, with three times the random moves, found a lower state at 7 of their 183 stable charges (4%).", "notes": ["H has no core level.", "With one k-point, atoms that should be alike beside a deep defect in silicon can differ in their places and shifts, and the most shifted of them is the one given. This host has shown the same error.", "In our tests on a few gas molecules, the frozen core of this PAW file for P made P 2p shifts about 8% larger than all-electron ΔSCF's in PySCF."], "lines": [{"line": "Ga 2p", "atom": "Ga2", "which": "the Ga whose bonds the defect changes most, or one of several such, which is on or near a site of its own, 1.7 Å from the nearest part of the defect", "neighbours_in_r²SCAN": "1 H at 1.73 Å and 4 P at 2.35 to 2.68 Å", "Bader_charge_in_r²SCAN_e": 0.88, "against": "the line of Ga in the perfect crystal", "shift_eV": {"r²SCAN": -0.8, "HSE06": -0.79, "PBEsol": -0.74}, "agreement_between_methods": "The three methods agree on the sign. They span 0.06 eV, or 8% of their mean size.", "parts_in_r²SCAN_eV": {"initial_state": -0.79, "screening": -0.01}, "alignment_and_images_included_in_r²SCAN_eV": -0.2, "reference_sites_in_r²SCAN": [{"neighbours": "4 P at 2.36 Å", "Bader_charge_e": 0.8}]}, {"line": "P 2p", "atom": "P12", "which": "the P whose bonds the defect changes most, or one of several such, which is on or near a site of its own, 4.4 Å from the nearest part of the defect", "neighbours_in_r²SCAN": "4 Ga at 2.35 to 2.68 Å", "Bader_charge_in_r²SCAN_e": -0.79, "against": "the line of P in the perfect crystal", "shift_eV": {"r²SCAN": -0.69, "HSE06": -0.7, "PBEsol": -0.64}, "agreement_between_methods": "The three methods agree on the sign. They span 0.06 eV, or 9% of their mean size.", "parts_in_r²SCAN_eV": {"initial_state": -0.64, "screening": -0.05}, "alignment_and_images_included_in_r²SCAN_eV": -0.19, "reference_sites_in_r²SCAN": [{"neighbours": "4 Ga at 2.36 Å", "Bader_charge_e": -0.8}]}], "structure_in_r²SCAN": {"shape": "One H lies between the sites, with 1 Ga at 1.73 Å.", "largest_force_eV_per_Å": 0.02, "triplet_above_the_closed_shell_at_this_structure_and_k_point_eV": 2.09, "nearest_and_most_shifted_atoms": {"columns": "atom, x, y and z (Å from the defect's middle), Bader charge (e), and initial-state shift (eV; Ga 2p and P 2p) from its own site in the perfect crystal, or for one of the defect's own atoms from its reference. The initial-state shifts of Ga are rough here, with the d shell frozen, which has moved them by up to 0.6 eV, or more than their size", "rows": ["H1 0.000 0.000 0.000 -0.46 –", "Ga2 -1.001 1.001 -1.001 +0.88 -0.80", "Ga3 1.398 -1.398 -1.282 +0.83 -0.38", "Ga4 -1.282 -1.398 1.398 +0.83 -0.38", "Ga5 1.398 1.282 1.399 +0.83 -0.38", "P6 0.105 -0.104 -2.757 -0.79 -0.48", "P7 -2.757 -0.104 0.105 -0.79 -0.48", "P8 0.104 2.758 0.105 -0.79 -0.48", "P9 0.064 -0.063 2.812 -0.78 -0.30", "P10 0.064 -2.812 0.064 -0.78 -0.30", "P11 2.813 -0.063 0.064 -0.78 -0.30", "P12 -2.550 2.551 -2.550 -0.79 -0.64", "Ga13 -1.301 -1.442 -4.054 +0.80 -0.30", "Ga14 1.443 1.301 -4.054 +0.80 -0.30", "Ga15 -4.054 -1.443 -1.301 +0.80 -0.30", "Ga16 -4.055 1.301 1.443 +0.80 -0.30"]}, "primitive_cell_Å": ["2.7260 -2.7260 0.0000", "-2.7260 0.0000 -2.7260", "2.7260 2.7260 0.0000"], "supercell_matrix": [[-3, -6, -3], [-3, 0, 3], [-3, 0, -3]], "nearest_image_Å": 16.4}, "run_times": ["r²SCAN relaxation in VASP, with core levels and a triplet's single point (217 atoms): 1,859 s on 16 vCPUs (AMD EPYC).", "r²SCAN relaxation of the perfect cell in VASP, with core levels (216 atoms): 505 s on 16 vCPUs (AMD EPYC).", "r²SCAN single point in VASP, and its Bader charges in critic2, 2 runs (216 to 217 atoms): 823 to 840 s each on 16 vCPUs (AMD EPYC).", "r²SCAN single points without a core hole and with each, in VASP, from a semilocal warm-up, 4 runs (216 to 217 atoms): 796 to 966 s each on 16 vCPUs (AMD EPYC, Intel Xeon).", "HSE06 single point without a core hole, in VASP, from a semilocal warm-up, 4 runs (216 to 217 atoms): 1,953 to 2,144 s each on 16 vCPUs (AMD EPYC).", "HSE06 single point with a core hole, in VASP, from a semilocal warm-up, 4 runs (216 to 217 atoms): 1,516 to 2,580 s each on 16 vCPUs (AMD EPYC).", "PBEsol single points without a core hole and with each, in VASP, from a semilocal warm-up, 4 runs (216 to 217 atoms): 366 to 679 s each on 16 vCPUs (AMD EPYC).", "PBEsol single point without a core hole, in VASP, from a semilocal warm-up (216 atoms): 176 s on 16 vCPUs (Intel Xeon)."]}